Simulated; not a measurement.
{"formula": "CaPdIn2", "space_group": "Cmcm", "property": "electric field gradients and quadrupole couplings", "method": {"name": "r²SCAN", "program": "dft", "known_error": "In our tests on 74 crystals, 83 quadrupole couplings of various elements lay typically 10% from the measured ones, and within 25% four times in five, though small ones can be far off."}, "notes": ["The gradients are for atoms at rest. Vzz is the tensor's principal value of largest size. A coupling is the size of eQVzz/h, for the isotope's tabulated quadrupole moment Q (Stone, IAEA, INDC(NDS)-0833, 2021).", "Spin–orbit coupling is left out, which can move the gradients at and beside In. In our tests it moved some heavy elements' by next to nothing, and Bi's in Bi₂Se₃ by over half."], "caution": "Some of these results are doubtful; see the notes after them.", "structure": {"cell": {"a": 4.471, "b": 10.431, "c": 7.8}, "sites": [["Ca", "4c", 0, 0.0658, 0.25], ["Pd", "4c", 0, 0.7836, 0.25], ["In", "8f", 0, 0.3547, 0.0531]], "relaxed_in": "r²SCAN", "starting_structure": "a calculated one from the Materials Project"}, "values": {"sites": {"Ca": {"Vzz_1e21_V_per_m2": 2.49, "asymmetry": 0.76, "isotope": "43Ca", "quadrupole_coupling_size_MHz": 2.45, "highest_NQR_line_MHz": 0.494}, "Pd": {"Vzz_1e21_V_per_m2": null}, "In": {"Vzz_1e21_V_per_m2": 7.79, "asymmetry": 0.43, "Vzz_axis": "along b", "isotope": "115In", "quadrupole_coupling_size_MHz": 145, "highest_NQR_line_MHz": 23.9}}}, "ground_state": {"method": "r²SCAN", "program": "dft", "energy_above_hull_meV_per_atom": 0, "magnetic_order": "none"}, "notes_on_the_results": {"notes": ["In 10²¹ V/m², Vzz comes out as +6.17 (asymmetry 0.47) at Pd. That isn't given as a value, since it's what is left of large parts that cancel, on which our codes have disagreed.", "By Löwdin's projections, In's p orbital along the axis of Vzz holds 0.71 electrons, and the two across it 0.79 each on average. These counts move charge from anions to cations, so they compare only between sites with like neighbours, and to about 0.03 electron. So small an imbalance says little about the gradient.", "At Ca, a coarser mesh of k-points may change the gradient by up to a quarter, or by 0.04 × 10²¹ V/m² where it is small."]}, "run_times": {"this_property": ["r²SCAN single point with electric field gradients, 2 runs (8 atoms): 9 s (1,024 k-points) and 15 s (2,240 k-points) on 16 vCPUs.", "r²SCAN single point (8 atoms, 540 k-points): 15 s on 4 vCPUs (AMD EPYC).", "Together these used 7.4 vCPU-minutes."]}}